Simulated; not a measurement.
{"formula": "Ca6Bi2AsP", "space_group": "P2_1/c", "property": "point defect", "of": {"defect": "O on P's site"}, "method": {"name": "HSE06 supercell at one k-point, with the atoms held where r²SCAN+rVV10 left them after a search in PBEsol, and corrected for its size", "program": "VASP 6.6.1, with our DFT code for the band gap and the permittivities, and pydefect 0.10.1 for the correction"}, "notes": ["Charges from +1 to −1 were calculated, in a supercell of 60 atoms whose images lie 10.9 Å apart. There, at one mean-value k-point, away from Γ, VASP relaxed eleven defect structures with PBEsol, and then, with r²SCAN+rVV10, the best at each charge that the defect held. A relaxation stops, often at its first step in the second functional, once it is predicted to gain under 4 meV more in the first or 8 meV in the second, and that gain is counted. One that runs out of steps may have up to 50 meV left. The size correction (after Kumagai and Oba) uses a static permittivity of 17 to 25 by axis.", "Only the nearest neighbours are listed, so longer bonds may be left out.", "A shallow level's depth isn't the hybrid's own, since the model takes its mass and permittivity from the study in r²SCAN.", "The remaining notes are on the crystal's structure and ground state.", "Without spin–orbit coupling, the gap in r²SCAN+rVV10 of a compound of Pb, Bi or Po can be far wider than the real one, as it is in PbTe and Bi₂Te₃.", "With spin–orbit coupling a gap in r²SCAN+rVV10 is usually too narrow, so it needn't be nearer the real one than the gap without."], "caution": "Some of these results are doubtful; see the notes after them.", "values": {"host_band_gap_eV": 1.37, "stable_charges": [1, 0], "transition_levels": [{"charges": "+1/0", "above_valence_band_eV": 1.37, "below_conduction_band_eV": 0.0, "kind": "shallow donor"}]}, "structure": {"cell": {"a": 7.514, "b": 7.875, "c": 13.065, "beta": 125.12}, "sites": [["Ca", "4e", 0.1447, 0.0444, 0.2525], ["Ca", "4e", 0.2504, 0.6944, 0.054], ["Ca", "4e", 0.3635, 0.1993, 0.0547], ["Bi", "4e", 0.2678, 0.0653, 0.7499], ["As", "2a", 0, 0, 0], ["P", "2d", 0.5, 0, 0.5]], "relaxed_in": "r²SCAN+rVV10", "starting_structure": "a calculated one from the Alexandria database"}, "ground_state": {"method": "r²SCAN+rVV10", "program": "our DFT code", "energy_above_hull_meV_per_atom": 6, "magnetic_order": "none"}, "notes_on_the_results": {"notes": ["VASP then ran HSE06 on three of the defect's structures and on the perfect cell, with the atoms held. Those are the states that were stable in r²SCAN or might become so, and the hybrid hasn't tested any other charge. The valence-band top is the perfect cell's highest level, moved by r²SCAN's step from its k-point to the true top, and the gap of 1.4 eV is HSE06's by our DFT code. These values leave out spin–orbit coupling, which narrows the ground state's gap by 0.28 eV.", "As the Fermi level rises through the gap, the defect's charge goes from +1 to 0. (+1/0) is shallow: no deeper state of its electron was found, and a hydrogen-like model with a calculated band mass of 0.26 free-electron masses binds it by under 0.01 eV. No negative state was found to be stable in the gap (though the crossing (+1/−1) lies only 0.30 eV inside the conduction band).", "Counting from the valence-band top, the study from r²SCAN+rVV10's energies, in the same gap, has (+1/0) shallow, under 0.01 eV from the conduction-band bottom by a hydrogen-like model.", "At a charge of +1, it has 6 Ca at 2.48 to 2.66 Å, where P had 6 Ca at 2.79 to 2.83 Å.", "At a charge of −1 the extra electrons spread widely from each of the search's usual starting structures that settled in PBEsol, whose conduction band lies too low. So four distorted starting structures were relaxed again at a k-point where that band lies 0.09 eV higher. The lowest structure that kept those electrons localised gave no such state back at the usual k-point, with its atoms held. A DX centre isn't ruled out."], "on_the_method": {"known_error": "Twenty donors' levels were 0.13 eV from measured ones on average, but the eight deeper than 0.1 eV were 0.3 off and the worst 1.2."}}, "run_times": {"this_property": ["Our DFT code, r²SCAN single point (20 atoms, 18 k-points): 19 s on 4 vCPUs (AMD EPYC).", "Our DFT code, r²SCAN single point (20 atoms, 72 k-points): 20 s on 16 vCPUs (AMD EPYC).", "Our DFT code, r²SCAN single point with band energies (20 atoms, 18 k-points, bands at 53 k-points): 23 s on 16 vCPUs (AMD EPYC).", "Our DFT code, r²SCAN single point with band energies (20 atoms, 18 k-points, bands at 5 k-points): 26 s on 4 vCPUs (AMD EPYC).", "Our DFT code, HSE06 single point (20 atoms, 24 k-points): 3.4 min on 32 vCPUs (Intel Xeon).", "Our DFT code, r²SCAN single point with band energies (20 atoms, 36 k-points, bands at 4 k-points): 7 s on 16 vCPUs (AMD EPYC).", "Our DFT code, r²SCAN DFPT Γ-point phonons, permittivity and Born charges with their ground state (20 atoms, 36 k-points, further k-points of its own for the field's response): 4.8 min on 16 vCPUs (Intel Xeon).", "pydefect, finite-size charge corrections, 13 runs: 1 to 2 s each on 4 vCPUs, summing to 23 s.", "Its runs, timed or not, include those on the perfect crystal, and the semilocal search for the defect's structures."]}}